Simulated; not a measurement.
{"formula": "YRu2Ge2", "space_group": "I4/mmm", "property": "surface energy and work function", "of": {"face": "(0 0 1)", "termination": "half a plane of Y, with Ge at 1.29 Å beneath it as cut"}, "method": {"name": "r²SCAN on a slab", "program": "dft", "known_error": "In our r²SCAN tests, work functions were 0.2 eV too low on average and up to 0.7 (37 faces of 16 crystals), and five elements' mean surface energies within 21% of measurement; compounds' are untested."}, "notes": ["The surface stress is rough: in our test on one face of a metal, it went from 0.8 to 1.9 N/m with the mesh and the thickness.", "The cut leaves half of one plane on each side, and a face that ends in a whole plane can have very different values.", "The cut breaks 22.2 Y–Ge (3.26 Å), 22.2 Y–Ru (3.24 Å) and 5.6 Ge–Ge (2.57 Å) bonds per nm², for the two new faces together.", "The slab is bare and stoichiometric. A learned potential (PET-OMat) chose its cut and starting positions, from which r²SCAN relaxed it. A reconstruction may have been missed, and no other thickness was tried."], "structure": {"cell": {"a": 4.242, "c": 9.803}, "sites": [["Y", "2a", 0, 0, 0], ["Ru", "4d", 0, 0.5, 0.25], ["Ge", "4e", 0, 0, 0.3687]], "relaxed_in": "r²SCAN", "starting_structure": "a measured one from the Crystallography Open Database", "slab": {"atoms": 30, "thickness_A": 14.7, "surface_cell": {"a": 6.0, "b": 6.0, "gamma": 90.0}}}, "values": {"surface_energy_J_per_m2": 1.29, "work_function_eV": 2.61, "tensile_surface_stress_averaged_over_directions_N_per_m": 0.3, "outer_atoms_move_out_from_slab_middle_A": {"Y": -0.57}}, "ground_state": {"method": "r²SCAN", "program": "dft", "energy_above_hull_meV_per_atom": 0, "magnetic_order": "none"}, "notes_on_the_results": {"notes": ["Another cut of this face gives 1.37 J/m², as the mean of its two sides."]}, "run_times": {"this_property": ["The learned potential PET-OMat, first guess at the structure, which DFT may not use (5 atoms): 9 s on 4 vCPUs (AMD EPYC).", "The learned potential PET-OMat, screening and relaxations of candidate slabs, 3 runs (at most 112 atoms): from 34 s (1 face) to 3.0 min (12 faces) on 16 vCPUs, summing to 4.2 min.", "r²SCAN relaxation in a fixed cell, 5 runs (cell with vacuum): from 13 s (15 atoms, 81 k-points, 5 steps) to 2.9 min (30 atoms, 45 k-points, 7 steps) on 16 vCPUs, summing to 4.7 min.", "r²SCAN single point, 4 runs: from 47 s to 86 s (both of those: 5 atoms, 2,366 k-points) on 4 vCPUs (Intel Xeon), summing to 4.2 min.", "r²SCAN single point, 6 runs: from 15 s (10 atoms, 1,326 k-points) to 50 s (40 atoms, 78 k-points, cell with vacuum) on 16 vCPUs (AMD EPYC), summing to 3.1 min.", "Together these used 3.5 vCPU-hours.", "These runs were for 5 cuts of its faces together."]}}